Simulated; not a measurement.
{"formula": "ErAgSi", "space_group": "P-62m", "property": "plasma frequency and Fermi velocity", "method": {"name": "r²SCAN", "program": "Our DFT code and BoltzTraP2 26.3.1", "known_error": "In our tests on 28 metals, its plasma frequencies missed the measured ones by 13% in the median and were mostly too high, most of all in the magnets Fe and FeSn, at 1.7 and 2.6 times the measured."}, "notes": ["BoltzTraP2 interpolated the bands from 252 irreducible k-points. The sums over the Fermi surface are at 300 K, without spin–orbit coupling. The plasma frequency is Drude's, unscreened. All electrons are taken to have one mean free path λ, which isn't calculated. Correlations that make electrons heavier are left out.", "The remaining notes are on the crystal's structure and ground state.", "Er is calculated as trivalent, with its 4f electrons held in the core, so their moment and levels are left out. Its PAW file is pslibrary's, regenerated with an added f projector that was set by agreement with VASP."], "caution": "Some of these results are doubtful; see the notes after them.", "structure": {"cell": {"a": 6.975, "c": 4.144}, "sites": [["Er", "3f", 0.4179, 0, 0], ["Ag", "3g", 0.7489, 0, 0.5], ["Si", "1a", 0, 0, 0], ["Si", "2d", "1/3", "2/3", 0.5]], "relaxed_in": "r²SCAN", "starting_structure": "a calculated one from the Materials Project"}, "values": {"plasma_frequency_eV": 1.45, "rms_fermi_velocity_1e5_m_per_s": 3.53, "resistivity_times_mean_free_path_1e-16_ohm_m2": 89.0, "lowest_plasma_frequency_eV": 1.15, "highest_plasma_frequency_eV": 1.92, "resistivity_times_mean_free_path_along_best_axis_1e-16_ohm_m2": 59.3, "resistivity_times_mean_free_path_along_worst_axis_1e-16_ohm_m2": 119}, "ground_state": {"method": "r²SCAN", "program": "our DFT code", "energy_above_hull_meV_per_atom": 0, "magnetic_order_without_4f_moments": "none"}, "notes_on_the_results": {"notes": ["The plasma frequency is 1.15 eV in the ab plane and 1.92 along c, with a root mean square of 1.45. On their own k-mesh, these sums have 0.13 states per eV and atom at the Fermi level.", "The resistivity times λ is 119 × 10⁻¹⁶ Ω m² in the ab plane and 59.3 along c, with a harmonic mean of 89.0.", "In this method it has few carriers, whose number rests on a slight overlap of the bands, so these figures are only rough.", "The remaining notes are on the crystal's structure and ground state.", "Learned potentials relaxed some other structures of this formula and put them higher, and DFT didn't calculate them, so one may still be lower."]}, "run_times": {"this_property": ["Our DFT code, r²SCAN single point with band energies (9 atoms, 360 k-points, bands at 48 k-points): 24 s on 4 vCPUs (AMD EPYC).", "Our DFT code, r²SCAN single point with band energies, 4 runs (9 atoms, 360 k-points): from 13 s (bands at 126 k-points) to 24 s (bands at 320 k-points) on 16 vCPUs (AMD EPYC), summing to 70 s.", "BoltzTraP2, band interpolation and Boltzmann transport, 3 runs (9 atoms, 5 bands): from 4 s (48 irreducible k-points) to 5 s (252 irreducible k-points) on 4 vCPUs (AMD EPYC), summing to 13 s.", "Together these used 21 vCPU-minutes."]}}